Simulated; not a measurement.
{"formula": "MgAg2Zn", "space_group": "Fm-3m", "property": "surface energy and work function", "of": {"face": "(1 1 1)", "terminations": ["half a plane of Ag, with Zn at 0.93 Å beneath it as cut", "half a plane of Ag, with Mg at 0.93 Å beneath it as cut"]}, "method": {"name": "r²SCAN on a slab", "program": "dft", "known_error": "In our r²SCAN tests, work functions were 0.2 eV too low on average and up to 0.7 (37 faces of 16 crystals), and five elements' mean surface energies within 21% of measurement; compounds' are untested."}, "notes": ["The surface stress is rough: in our test on one face of a metal, it went from 0.8 to 1.9 N/m with the mesh and the thickness.", "The cut leaves half of one plane on each side, and a face that ends in a whole plane can have very different values.", "The cut breaks 16.8 Ag–Ag (3.21 Å), 16.8 Ag–Zn (2.78 Å), 16.8 Mg–Ag (2.78 Å) and 16.8 Mg–Zn (3.21 Å) bonds per nm², for the two new faces together.", "The slab's two sides differ, so its energy and stress are their means, and any pair of numbers is in the order of the terminations.", "The slab is bare and stoichiometric. A learned potential (PET-OMat) chose its cut and starting positions, from which r²SCAN relaxed it, with its middle held. A reconstruction may have been missed, and no other thickness was tried."], "values": {"mean_surface_energy_J_per_m2": 1.11, "work_function_eV": [4.22, 3.81], "mean_tensile_surface_stress_averaged_over_directions_N_per_m": 1.1, "outer_atoms_move_out_from_slab_middle_A": [{"Ag": -0.29}, {"Ag": -0.38}]}, "structure": {"cell": {"a": 6.421}, "sites": [["Mg", "4a", 0, 0, 0], ["Ag", "8c", 0.25, 0.25, 0.25], ["Zn", "4b", 0.5, 0.5, 0.5]], "relaxed_in": "r²SCAN", "starting_structure": "a measured one from the Crystallography Open Database", "slab": {"atoms": 32, "thickness_A": 14.8, "surface_cell": {"a": 4.54, "b": 7.86, "gamma": 90.0}}}, "ground_state": {"method": "r²SCAN", "program": "dft", "energy_above_hull_meV_per_atom": 4, "magnetic_order": "none"}, "notes_on_the_results": {"notes": ["Another cut of this face gives 1.11 J/m², as the mean of its two sides.", "Another cut of this face gives 1.17 J/m²."]}, "run_times": {"this_property": ["The learned potential PET-OMat, first guess at the structure, which DFT may not use (4 atoms): 7 s on 4 vCPUs (AMD EPYC).", "The learned potential PET-OMat, screening and relaxations of candidate slabs, 3 runs (at most 112 atoms): from 25 s (1 face) to 79 s (8 faces) on 16 vCPUs, summing to 2.4 min.", "r²SCAN relaxation in a fixed cell, 7 runs (cell with vacuum): from 12 s (16 atoms, 64 k-points, 4 steps) to 88 s (40 atoms, 32 k-points, 6 steps) on 16 vCPUs (AMD EPYC), summing to 5.0 min.", "r²SCAN single point, 6 runs (cell with vacuum): from 27 s (20 atoms, 144 k-points) to 79 s (32 atoms, 84 k-points) on 16 vCPUs (AMD EPYC), summing to 5.3 min.", "r²SCAN single point, 6 runs: from 28 s (4 atoms, 2,592 k-points) to 1.7 min (8 atoms, 1,512 k-points) on 4 vCPUs (AMD EPYC), summing to 5.9 min.", "Together these used 3.8 vCPU-hours.", "These runs were for 7 cuts of its faces together."]}}